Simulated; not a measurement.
{"formula": "Pb2MgSnCl8", "space_group": "P2/m", "property": "electric field gradients and quadrupole couplings", "method": {"name": "r²SCAN+rVV10", "program": "dft", "known_error": "In our tests on 74 crystals, 83 quadrupole couplings of various elements lay typically 10% from the measured ones, and within 25% four times in five, though small ones can be far off."}, "notes": ["The gradients are for atoms at rest. Vzz is the tensor's principal value of largest size. A coupling is the size of eQVzz/h, for the isotope's tabulated quadrupole moment Q (Stone, IAEA, INDC(NDS)-0833, 2021). A site's number counts its element's sites in the structure's order.", "Spin–orbit coupling is left out, which can move the gradients at and beside Pb and Sn. In our tests it moved some heavy elements' by next to nothing, and Bi's in Bi₂Se₃ by over half.", "We haven't compared a gradient at Pb with measurement, so the known error doesn't cover it.", "The remaining notes are on the crystal's structure and ground state.", "Without spin–orbit coupling, the gap in r²SCAN+rVV10 of a halide of Tl or Pb is typically about 10% too narrow.", "With spin–orbit coupling a gap in r²SCAN+rVV10 is usually too narrow, so it needn't be nearer the real one than the gap without."], "caution": "Some of these results are doubtful; see the notes after them.", "values": {"sites": {"Pb": {"Vzz_1e21_V_per_m2": 3.52, "asymmetry": 0.8}, "Mg": {"Vzz_1e21_V_per_m2": 0.24, "asymmetry": 0.59, "isotope": "25Mg", "quadrupole_coupling_size_MHz": 1.14, "highest_NQR_line_MHz": 0.322}, "Sn": {"Vzz_1e21_V_per_m2": 4.36, "asymmetry": 0.29}, "Cl1": {"Vzz_1e21_V_per_m2": -7.95, "asymmetry": 0.91, "Vzz_axis": "at 77° to its shortest bond (to Mg)", "isotope": "35Cl", "quadrupole_coupling_size_MHz": 15.7, "highest_NQR_line_MHz": 8.87}, "Cl2": {"Vzz_1e21_V_per_m2": -7.11, "asymmetry": 0.65, "Vzz_axis": "at 80° to its shortest bond (to Sn)", "isotope": "35Cl", "quadrupole_coupling_size_MHz": 14.0, "highest_NQR_line_MHz": 7.5}, "Cl3": {"Vzz_1e21_V_per_m2": -8.13, "asymmetry": 0.15, "Vzz_axis": "at 82° to its shortest bond (to Mg)", "isotope": "35Cl", "quadrupole_coupling_size_MHz": 16.1, "highest_NQR_line_MHz": 8.06}}}, "structure": {"cell": {"a": 6.275, "b": 8.316, "c": 6.533, "beta": 90.15}, "sites": [["Pb", "2i", 0, 0.2371, 0], ["Mg", "1g", 0.5, 0, 0.5], ["Sn", "1h", 0.5, 0.5, 0.5], ["Cl", "2m", 0.2792, 0, 0.8213], ["Cl", "2n", 0.2512, 0.5, 0.8546], ["Cl", "4o", 0.2686, 0.2242, 0.3606]], "relaxed_in": "r²SCAN+rVV10", "starting_structure": "a calculated one from the Alexandria database"}, "ground_state": {"method": "r²SCAN+rVV10", "program": "dft", "energy_above_hull_meV_per_atom": 76, "magnetic_order": "none"}, "notes_on_the_results": {"notes": ["By Löwdin's projections, Cl1's p orbital along the axis of Vzz holds 1.95 electrons, and the two across it 1.81 each on average; Cl2's p orbital along the axis of Vzz holds 1.93 electrons, and the two across it 1.76 each on average; Cl3's p orbital along the axis of Vzz holds 1.95 electrons, and the two across it 1.81 each on average. These counts move charge from anions to cations, so they compare only between sites with like neighbours, and to about 0.03 electron. In our tests an imbalance of under 0.2 electron followed the gradient poorly.", "Where the asymmetry is near 1, Vzz's sign and axis say little."]}, "run_times": {"this_property": ["r²SCAN+rVV10 single point with electric field gradients (12 atoms, 108 k-points): 13 s on 16 vCPUs (Intel Xeon).", "r²SCAN+rVV10 single point (12 atoms, 108 k-points): 10 s on 16 vCPUs (Intel Xeon).", "Together these used 6.1 vCPU-minutes."]}}